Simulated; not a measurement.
{"formula": "Y8Rh3Pt2", "space_group": "Cmmm", "property": "electric field gradients and quadrupole couplings", "method": {"name": "r²SCAN", "program": "dft", "known_error": "These runs use's own PAW data, which differ from the ground state's."}, "notes": ["The gradients are for atoms at rest. Vzz is the tensor's principal value of largest size. A site's number counts its element's sites in the structure's order.", "Spin–orbit coupling is left out, which can move the gradients at and beside Pt. In our tests it moved some heavy elements' by next to nothing, and Bi's in Bi₂Se₃ by over half.", "We haven't compared a gradient at Pt with measurement, so the known error doesn't cover it."], "caution": "Some of these results are doubtful; see the notes after them.", "values": {"sites": {"Y1": {"Vzz_1e21_V_per_m2": null}, "Y2": {"Vzz_1e21_V_per_m2": 5.73, "asymmetry": 0.86}, "Y3": {"Vzz_1e21_V_per_m2": -5.23, "asymmetry": 0.25}, "Rh1": {"Vzz_1e21_V_per_m2": 1.19, "asymmetry": 0.4}, "Rh2": {"Vzz_1e21_V_per_m2": -2.39, "asymmetry": 0.38}, "Pt": {"Vzz_1e21_V_per_m2": -7.95, "asymmetry": 0.04, "Vzz_axis": "along a"}}}, "structure": {"cell": {"a": 9.776, "b": 13.674, "c": 4.799}, "sites": [["Y", "4i", 0, 0.1225, 0], ["Y", "4i", 0, 0.3761, 0], ["Y", "8q", 0.2492, 0.377, 0.5], ["Rh", "2c", 0.5, 0, 0.5], ["Rh", "4g", 0.2517, 0, 0], ["Pt", "4j", 0, 0.2488, 0.5]], "relaxed_in": "r²SCAN", "starting_structure": "a calculated one from the Alexandria database"}, "ground_state": {"method": "r²SCAN", "program": "dft", "energy_above_hull_meV_per_atom": 55, "magnetic_order": "none"}, "notes_on_the_results": {"notes": ["In 10²¹ V/m², Vzz comes out as +0.08 (asymmetry 0.65) at Y1. That isn't given as a value, since it changes much with the k-points.", "By Löwdin's projections in the DFT code, Pt's d orbitals hold 9.00 electrons, and dxy + dx²−y² − (dxz + dyz)/2 − dz² is −0.01, with z along the axis of Vzz. These counts move charge from anions to cations, so they compare only between sites with like neighbours, and to about 0.03 electron. A positive imbalance makes Vzz more positive, but uneven p orbitals, which aren't counted, often outweigh it.", "The gradient at Pt is what is left of large parts that cancel.", "At Y2, Y3, Rh1 and Rh2, a coarser mesh of k-points may change the gradient by up to a quarter, or by 0.04 × 10²¹ V/m² where it is small.", "Where the asymmetry is near 1, Vzz's sign and axis say little."]}, "run_times": {"this_property": ["r²SCAN single point with electric field gradients (13 atoms, 600 k-points): 2.7 min on 4 vCPUs (Intel Xeon).", "r²SCAN single point with electric field gradients on a coarser k-mesh as a check (13 atoms, 288 k-points): 49 s on 4 vCPUs (Intel Xeon).", "r²SCAN single point (13 atoms, 288 k-points): 12 s on 16 vCPUs (AMD EPYC).", "Together these used 17 vCPU-minutes."]}}